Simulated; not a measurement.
{"material": "Ge/AlP₀.₇₅Sb₀.₂₅ on AlP₀.₇₅Sb₀.₂₅(110)", "family": "junctions between semiconductors of different families", "design": {"substrate": "AlP0.75Sb0.25", "face": "110", "first": "Ge", "second": "AlP0.75Sb0.25"}, "junction": "Ge/AlP₀.₇₅Sb₀.₂₅ on AlP₀.₇₅Sb₀.₂₅(110)", "substrate": "AlP0.75Sb0.25", "face": "110", "method": "VASP. Each layer is strained to the substrate's lattice and relaxed in r²SCAN+rVV10. Its band edges are HSE06's, plus the shift that spin–orbit coupling gives the valence edge in r²SCAN. A superlattice of the two, relaxed in r²SCAN, lines them up. An alloy's conduction edge is the centre of its lowest unfolded valley. Its valence edge comes from the centre of its cell's three top levels, split again by the standard three-band formula, with its parents' calculated splitting under this strain and the cell's own strength of spin–orbit coupling.", "check_against_measurements": {"summary": "Against 14 measured junctions between families, the barrier for holes missed by 0.38 eV on average and by up to 0.75. Ten have germanium or its tin alloy as one side, six of them from one laboratory, and all ten steps came out too large in size. Only two join a III–V to a II–VI, and both came out about 0.2 eV too small. The other two, with silicon and copper chloride, came out 0.6 eV too small, and silicon-rich layers were left out of these rules after that was seen. Ten were measured on (001), where the offset depends on the interface's make-up, and all were calculated on (110). Barriers for electrons missed by 0.34 on average, their changes were no better than predicting none, and the gaps weren't scored.", "properties": {"barrier for holes": {"bar": "missed, with values 0.38 eV off on average against a bar of 0.34, though its error in a change is 0.17 where predicting no change has 0.49", "least_change_taken_as_resolved": "0.65 eV"}}, "failed": {"barrier for electrons": "an error in a change of 0.34 eV, against a bar of 0.17 and 0.33 for predicting no change"}}, "limits": "The atoms are at rest and the interfaces abrupt. Each layer is taken as coherent and uniform, whether or not it could be grown so. This method's gaps are mostly too small, by up to about 0.3 eV in cubic III–V compounds, 0.5 in cubic II–VI ones and 0.9 in ZnO, so it can close a narrow gap that is really open. Real interfaces between families mix and dope each other, which is left out. Against the centre of the top levels in cells of 256 atoms, in r²SCAN without spin–orbit coupling, an alloy's valence edge was mostly within 0.04 eV, but up to 0.12 too low in alloys of very unlike anions, whose highest, partly localised level lay up to 0.18 above it. The small cell also mixes the valleys, so the conduction edge can lie 0.3 eV above the cell's lowest level, and is then uncertain by about 0.1.", "definition": "A barrier is the step in energy that a carrier meets in passing from the first layer into the second, as the mean of the superlattice's two interfaces. For electrons it is the second layer's conduction edge less the first's, and for holes the first layer's valence edge less the second's.", "barriers_eV": {"HSE06": {"electrons": -0.222, "holes": 1.073}, "HSE06 with spin–orbit coupling": {"electrons": -0.222, "holes": 1.061}}, "alignment_as_calculated": "of type II, with electrons in the second layer and holes in the first, whose edges lie 0.47 eV apart (within the method's error of touching), though its smaller barrier is near enough to zero for the method's error to change the type", "first_layer": {"material": "Ge", "cell": "four atoms", "unstrained_a_by_Vegards_law_A": 5.65, "mean_strain_in_plane_percent": -0.19, "strain_along_growth_axis_percent": 0.15, "mean_tensile_stress_in_plane_GPa": -0.4, "mean_bond_lengths_A": {"Ge–Ge": 2.445}, "band_gap_eV": {"HSE06": 0.792, "HSE06 with spin–orbit coupling": 0.697}, "HSE06_valleys_above_conduction_edge_eV": {"L": [0.04, 0.04, 0.0, 0.0], "Γ": [0.12], "Δ": [0.25, 0.25, 0.23], "X": [0.45, 0.45, 0.41]}, "r2SCAN_splitting_of_top_two_valence_bands_eV": 0.019, "structure_before_relaxing": {"cell_A": [[3.987, 0.0, 0.0], [0.0, 5.639, 0.0], [0.0, 0.0, 4.0]], "symbols": ["Ge", "Ge", "Ge", "Ge"], "positions_A": [[0.0, 0.0, 1.0], [0.0, 1.41, 3.0], [1.994, 2.82, 3.0], [1.994, 4.229, 1.0]]}, "structure_after_relaxing": {"cell_A": [[3.987, 0.0, 0.0], [0.0, 5.639, 0.0], [0.0, 0.0, 4.001]], "symbols": ["Ge", "Ge", "Ge", "Ge"], "positions_A": [[0.0, 0.001, 1.0], [-0.0, 1.409, 3.001], [1.994, 2.821, 3.001], [1.994, 4.228, 1.0]]}}, "second_layer": {"material": "AlP0.75Sb0.25", "cell": "one special quasirandom structure of 32 atoms", "unstrained_a_by_Vegards_law_A": 5.639, "mean_strain_in_plane_percent": 0.0, "strain_along_growth_axis_percent": -0.09, "mean_tensile_stress_in_plane_GPa": 0.3, "mean_bond_lengths_A": {"Al–P": 2.393, "Al–Sb": 2.6}, "band_gap_eV": {"HSE06": 1.643, "HSE06 with spin–orbit coupling": 1.536}, "HSE06_valleys_above_conduction_edge_eV": {"X": [0.07, 0.03, 0.0], "Δ": [0.2, 0.18, 0.13], "L": [1.07, 1.02, 1.02, 1.06], "Γ": [1.38]}, "splitting_of_top_two_valence_bands_from_its_parents_under_this_strain_eV": 0.0, "small_cells_own_highest_level_above_the_valence_edge_eV": 0.27, "structure_before_relaxing": {"cell_A": [[7.975, 0.0, 0.0], [0.0, 11.278, 0.0], [0.0, 0.0, 7.975]], "symbols": ["Al", "P", "Al", "P", "Al", "P", "Al", "P", "Al", "P", "Al", "P", "Al", "Sb", "Al", "P", "Al", "P", "Al", "P", "Al", "Sb", "Al", "Sb", "Al", "P", "Al", "P", "Al", "Sb", "Al", "P"], "positions_A": [[0.0, 0.0, 0.997], [0.0, 1.41, 2.991], [1.994, 2.82, 2.991], [1.994, 4.229, 0.997], [0.0, 0.0, 4.984], [0.0, 1.41, 6.978], [1.994, 2.82, 6.978], [1.994, 4.229, 4.984], [0.0, 5.639, 0.997], [0.0, 7.049, 2.991], [1.994, 8.458, 2.991], [1.994, 9.868, 0.997], [0.0, 5.639, 4.984], [0.0, 7.049, 6.978], [1.994, 8.458, 6.978], [1.994, 9.868, 4.984], [3.987, 0.0, 0.997], [3.987, 1.41, 2.991], [5.981, 2.82, 2.991], [5.981, 4.229, 0.997], [3.987, 0.0, 4.984], [3.987, 1.41, 6.978], [5.981, 2.82, 6.978], [5.981, 4.229, 4.984], [3.987, 5.639, 0.997], [3.987, 7.049, 2.991], [5.981, 8.458, 2.991], [5.981, 9.868, 0.997], [3.987, 5.639, 4.984], [3.987, 7.049, 6.978], [5.981, 8.458, 6.978], [5.981, 9.868, 4.984]]}, "structure_after_relaxing": {"cell_A": [[7.975, 0.0, 0.0], [0.0, 11.278, 0.0], [0.0, 0.0, 7.968]], "symbols": ["Al", "P", "Al", "P", "Al", "P", "Al", "P", "Al", "P", "Al", "P", "Al", "Sb", "Al", "P", "Al", "P", "Al", "P", "Al", "Sb", "Al", "Sb", "Al", "P", "Al", "P", "Al", "Sb", "Al", "P"], "positions_A": [[0.023, 0.003, 1.031], [0.022, 1.371, 2.968], [1.981, 2.748, 2.975], [1.971, 4.186, 1.064], [0.001, 0.032, 4.947], [0.036, 1.366, 6.997], [1.863, 2.922, 6.976], [1.965, 4.177, 4.905], [0.006, 5.55, 1.164], [0.021, 7.096, 2.952], [1.973, 8.458, 2.962], [1.969, 9.909, 1.073], [0.141, 5.675, 4.808], [0.019, 7.076, 6.998], [1.993, 8.742, 6.985], [1.97, 9.913, 4.898], [3.97, -0.113, 1.149], [3.96, 1.375, 2.961], [5.984, 2.631, 2.875], [6.004, 4.189, 1.094], [3.99, -0.08, 4.815], [3.97, 1.374, 6.986], [6.134, 2.811, 7.136], [5.994, 4.195, 4.937], [3.981, 5.523, 1.137], [3.963, 7.087, 2.953], [6.0, 8.431, 2.984], [6.008, 9.906, 1.069], [3.833, 5.645, 4.829], [3.966, 7.077, 6.996], [5.98, 8.707, 6.964], [6.007, 9.91, 4.897]]}}, "superlattice_before_relaxing": {"cell_A": [[7.975, 0.0, 0.0], [0.0, 11.278, 0.0], [0.0, 0.0, 31.94]], "symbols": ["Ge", "Ge", "Ge", "Ge", "Ge", "Ge", "Ge", "Ge", "Ge", "Ge", "Ge", "Ge", "Ge", "Ge", "Ge", "Ge", "Ge", "Ge", "Ge", "Ge", "Ge", "Ge", "Ge", "Ge", "Ge", "Ge", "Ge", "Ge", "Ge", "Ge", "Ge", "Ge", "Ge", "Ge", "Ge", "Ge", "Ge", "Ge", "Ge", "Ge", "Ge", "Ge", "Ge", "Ge", "Ge", "Ge", "Ge", "Ge", "Ge", "Ge", "Ge", "Ge", "Ge", "Ge", "Ge", "Ge", "Ge", "Ge", "Ge", "Ge", "Ge", "Ge", "Ge", "Ge", "Al", "P", "Al", "P", "Al", "P", "Al", "P", "Al", "P", "Al", "P", "Al", "Sb", "Al", "P", "Al", "P", "Al", "P", "Al", "Sb", "Al", "Sb", "Al", "P", "Al", "P", "Al", "Sb", "Al", "P", "Al", "P", "Al", "P", "Al", "P", "Al", "P", "Al", "P", "Al", "P", "Al", "Sb", "Al", "P", "Al", "P", "Al", "P", "Al", "Sb", "Al", "Sb", "Al", "P", "Al", "P", "Al", "Sb", "Al", "P"], "positions_A": [[0.0, 0.001, 1.0], [0.0, 1.409, 3.001], [1.994, 2.821, 3.001], [1.994, 4.228, 1.0], [0.0, 0.001, 5.001], [0.0, 1.409, 7.002], [1.994, 2.821, 7.002], [1.994, 4.228, 5.001], [0.0, 0.001, 9.002], [0.0, 1.409, 11.003], [1.994, 2.821, 11.003], [1.994, 4.228, 9.002], [0.0, 0.001, 13.003], [0.0, 1.409, 15.004], [1.994, 2.821, 15.004], [1.994, 4.228, 13.003], [0.0, 5.64, 1.0], [0.0, 7.048, 3.001], [1.994, 8.46, 3.001], [1.994, 9.867, 1.0], [0.0, 5.64, 5.001], [0.0, 7.048, 7.002], [1.994, 8.46, 7.002], [1.994, 9.867, 5.001], [0.0, 5.64, 9.002], [0.0, 7.048, 11.003], [1.994, 8.46, 11.003], [1.994, 9.867, 9.002], [0.0, 5.64, 13.003], [0.0, 7.048, 15.004], [1.994, 8.46, 15.004], [1.994, 9.867, 13.003], [3.987, 0.001, 1.0], [3.987, 1.409, 3.001], [5.981, 2.821, 3.001], [5.981, 4.228, 1.0], [3.987, 0.001, 5.001], [3.987, 1.409, 7.002], [5.981, 2.821, 7.002], [5.981, 4.228, 5.001], [3.987, 0.001, 9.002], [3.987, 1.409, 11.003], [5.981, 2.821, 11.003], [5.981, 4.228, 9.002], [3.987, 0.001, 13.003], [3.987, 1.409, 15.004], [5.981, 2.821, 15.004], [5.981, 4.228, 13.003], [3.987, 5.64, 1.0], [3.987, 7.048, 3.001], [5.981, 8.46, 3.001], [5.981, 9.867, 1.0], [3.987, 5.64, 5.001], [3.987, 7.048, 7.002], [5.981, 8.46, 7.002], [5.981, 9.867, 5.001], [3.987, 5.64, 9.002], [3.987, 7.048, 11.003], [5.981, 8.46, 11.003], [5.981, 9.867, 9.002], [3.987, 5.64, 13.003], [3.987, 7.048, 15.004], [5.981, 8.46, 15.004], [5.981, 9.867, 13.003], [0.023, 0.003, 17.035], [0.022, 1.371, 18.972], [1.981, 2.748, 18.979], [1.971, 4.186, 17.068], [0.001, 0.032, 20.951], [0.036, 1.366, 23.002], [1.863, 2.922, 22.981], [1.965, 4.177, 20.909], [0.006, 5.55, 17.168], [0.021, 7.096, 18.956], [1.973, 8.458, 18.966], [1.969, 9.909, 17.077], [0.141, 5.675, 20.812], [0.019, 7.076, 23.002], [1.993, 8.742, 22.989], [1.97, 9.913, 20.902], [3.97, 11.165, 17.153], [3.96, 1.375, 18.965], [5.984, 2.631, 18.879], [6.004, 4.189, 17.098], [3.99, 11.198, 20.819], [3.97, 1.374, 22.99], [6.134, 2.811, 23.14], [5.994, 4.195, 20.941], [3.981, 5.523, 17.142], [3.963, 7.087, 18.957], [6.0, 8.431, 18.988], [6.008, 9.906, 17.073], [3.833, 5.645, 20.833], [3.966, 7.077, 23.0], [5.98, 8.707, 22.968], [6.007, 9.91, 20.901], [0.023, 0.003, 25.003], [0.022, 1.371, 26.94], [1.981, 2.748, 26.947], [1.971, 4.186, 25.036], [0.001, 0.032, 28.919], [0.036, 1.366, 30.969], [1.863, 2.922, 30.948], [1.965, 4.177, 28.877], [0.006, 5.55, 25.135], [0.021, 7.096, 26.924], [1.973, 8.458, 26.934], [1.969, 9.909, 25.045], [0.141, 5.675, 28.779], [0.019, 7.076, 30.969], [1.993, 8.742, 30.957], [1.97, 9.913, 28.869], [3.97, 11.165, 25.121], [3.96, 1.375, 26.933], [5.984, 2.631, 26.847], [6.004, 4.189, 25.066], [3.99, 11.198, 28.787], [3.97, 1.374, 30.958], [6.134, 2.811, 31.108], [5.994, 4.195, 28.908], [3.981, 5.523, 25.109], [3.963, 7.087, 26.925], [6.0, 8.431, 26.956], [6.008, 9.906, 25.041], [3.833, 5.645, 28.801], [3.966, 7.077, 30.968], [5.98, 8.707, 30.936], [6.007, 9.91, 28.869]]}, "superlattice_after_relaxing": {"cell_A": [[7.975, 0.0, 0.0], [0.0, 11.278, 0.0], [0.0, 0.0, 31.94]], "symbols": ["Ge", "Ge", "Ge", "Ge", "Ge", "Ge", "Ge", "Ge", "Ge", "Ge", "Ge", "Ge", "Ge", "Ge", "Ge", "Ge", "Ge", "Ge", "Ge", "Ge", "Ge", "Ge", "Ge", "Ge", "Ge", "Ge", "Ge", "Ge", "Ge", "Ge", "Ge", "Ge", "Ge", "Ge", "Ge", "Ge", "Ge", "Ge", "Ge", "Ge", "Ge", "Ge", "Ge", "Ge", "Ge", "Ge", "Ge", "Ge", "Ge", "Ge", "Ge", "Ge", "Ge", "Ge", "Ge", "Ge", "Ge", "Ge", "Ge", "Ge", "Ge", "Ge", "Ge", "Ge", "Al", "P", "Al", "P", "Al", "P", "Al", "P", "Al", "P", "Al", "P", "Al", "Sb", "Al", "P", "Al", "P", "Al", "P", "Al", "Sb", "Al", "Sb", "Al", "P", "Al", "P", "Al", "Sb", "Al", "P", "Al", "P", "Al", "P", "Al", "P", "Al", "P", "Al", "P", "Al", "P", "Al", "Sb", "Al", "P", "Al", "P", "Al", "P", "Al", "Sb", "Al", "Sb", "Al", "P", "Al", "P", "Al", "Sb", "Al", "P"], "positions_A": [[0.014, 0.115, 1.036], [-0.003, 1.534, 3.041], [1.995, 2.925, 3.05], [1.96, 4.227, 0.979], [0.002, 0.077, 5.018], [0.002, 1.495, 7.029], [1.996, 2.914, 7.055], [2.0, 4.332, 5.054], [0.001, 0.097, 9.044], [0.001, 1.494, 11.053], [1.993, 2.91, 11.083], [1.993, 4.315, 9.071], [0.001, 0.108, 13.069], [-0.009, 1.428, 15.129], [1.993, 2.854, 15.071], [1.992, 4.325, 13.091], [0.006, 5.66, 1.183], [-0.002, 7.149, 3.096], [1.986, 8.549, 3.033], [1.98, 9.956, 1.033], [0.001, 5.735, 5.083], [0.002, 7.144, 7.071], [1.993, 8.556, 7.066], [2.001, 9.946, 5.048], [-0.0, 5.73, 9.061], [0.001, 7.139, 11.052], [1.992, 8.554, 11.077], [1.993, 9.961, 9.07], [-0.002, 5.745, 13.05], [-0.006, 7.049, 15.105], [1.991, 8.471, 15.048], [1.992, 9.961, 13.087], [3.984, 0.016, 1.212], [3.994, 1.531, 3.106], [5.984, 2.936, 3.11], [6.018, 4.228, 1.056], [3.987, 0.09, 5.072], [3.987, 1.497, 7.066], [5.981, 2.91, 7.077], [5.978, 4.336, 5.097], [3.986, 0.092, 9.06], [3.986, 1.495, 11.053], [5.98, 2.906, 11.075], [5.983, 4.315, 9.076], [3.984, 0.107, 13.056], [3.993, 1.43, 15.1], [5.98, 2.867, 15.028], [5.981, 4.329, 13.063], [3.985, 5.595, 1.12], [3.994, 7.138, 3.027], [5.994, 8.565, 3.005], [6.001, 9.955, 0.976], [3.99, 5.754, 5.053], [3.987, 7.146, 7.059], [5.983, 8.555, 7.058], [5.977, 9.948, 5.037], [3.988, 5.73, 9.053], [3.986, 7.139, 11.051], [5.982, 8.553, 11.082], [5.982, 9.96, 9.068], [3.987, 5.745, 13.054], [3.99, 7.051, 15.113], [5.98, 8.487, 15.069], [5.98, 9.965, 13.095], [0.006, -0.14, 17.05], [0.024, 1.276, 18.953], [1.986, 2.663, 18.938], [1.994, 4.161, 17.072], [-0.0, -0.041, 20.929], [0.035, 1.288, 22.966], [1.86, 2.837, 22.925], [1.959, 4.09, 20.862], [-0.001, 5.52, 17.039], [0.025, 7.018, 18.891], [1.983, 8.381, 18.937], [1.995, 9.795, 17.018], [0.14, 5.59, 20.743], [0.017, 6.99, 22.938], [1.994, 8.653, 22.927], [1.967, 9.843, 20.857], [3.979, 11.141, 17.002], [3.957, 1.278, 18.889], [5.981, 2.539, 18.784], [5.977, 4.148, 17.026], [3.989, 11.118, 20.76], [3.971, 1.296, 22.932], [6.135, 2.732, 23.066], [5.996, 4.105, 20.852], [3.985, 5.533, 17.06], [3.959, 7.011, 18.942], [5.99, 8.335, 18.983], [5.977, 9.786, 17.069], [3.829, 5.546, 20.788], [3.967, 6.99, 22.946], [5.978, 8.621, 22.91], [6.008, 9.839, 20.863], [0.02, -0.084, 24.949], [0.02, 1.289, 26.878], [1.981, 2.659, 26.856], [1.97, 4.106, 24.964], [0.003, -0.073, 28.838], [0.042, 1.294, 30.868], [1.845, 2.864, 30.837], [1.965, 4.088, 28.766], [0.005, 5.465, 25.076], [0.02, 7.005, 26.874], [1.976, 8.362, 26.846], [1.969, 9.825, 24.974], [0.14, 5.573, 28.731], [0.027, 7.046, 30.898], [1.998, 8.718, 30.861], [1.971, 9.825, 28.756], [3.971, 11.082, 25.063], [3.961, 1.292, 26.883], [5.983, 2.55, 26.774], [6.004, 4.106, 24.992], [3.987, 11.101, 28.735], [3.971, 1.33, 30.901], [6.157, 2.729, 31.049], [5.991, 4.103, 28.842], [3.981, 5.436, 25.052], [3.965, 6.994, 26.871], [5.999, 8.338, 26.864], [6.005, 9.821, 24.969], [3.83, 5.542, 28.744], [3.96, 7.04, 30.879], [5.978, 8.662, 30.813], [6.005, 9.826, 28.745]]}, "run_times": ["r²SCAN+rVV10 relaxation of a strained layer in VASP, 2 runs (4 to 32 atoms): 122 to 1,446 s each on 16 vCPUs (AMD EPYC, Intel Xeon).", "r²SCAN and HSE06 levels of a strained layer in VASP, 2 runs (4 to 32 atoms): 372 to 541 s each on 16 vCPUs (AMD EPYC).", "r²SCAN levels of a strained layer, without and with spin–orbit coupling, in VASP, 2 runs (4 to 32 atoms): 74 to 293 s each on 16 vCPUs (AMD EPYC, Intel Xeon).", "r²SCAN relaxation of the superlattice in VASP (128 atoms): 1,704 s on 60 vCPUs (Intel Xeon)."]}